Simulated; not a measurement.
{"formula": "MnNi12Si3", "space_group": "P4/mmm", "property": "magnetocrystalline anisotropy and orbital moments", "method": {"name": "r²SCAN with spin–orbit coupling, in the projected form, by second variation, summed by tetrahedra", "program": "dft", "known_error": "On 20 ferromagnetic metals in our tests, given their measured structures and orders, it had the measured easy direction for 16 and the anisotropy constant within a factor of two for 10, but another order can reverse its sign. r²SCAN has no unique form for spins that can tilt. On 60 random magnets with small cells, in the DFT code but with smearing, older PAW data and coarser k-meshes, the spin–orbit part in its multicollinear form, which we trust less, differed from the projected form's by a median of 21%, and had the other sign for 6. In the projected form, second variation came within 10% of self-consistent runs for 56 of the 58 of those that had both."}, "notes": ["The anisotropy is for 0 K, and includes the dipolar energy. We haven't tested the orbital moments against measurements.", "An element's sites are numbered as they come in the structure.", "The remaining notes are on the crystal's structure and ground state.", "r²SCAN can give a metal moments that are too large, or that the real one lacks, and can choose the wrong order."], "caution": "Some of these results are doubtful; see the notes after them.", "structure": {"cell": {"a": 3.491, "c": 13.928}, "sites": [["Mn", "1a", 0, 0, 0], ["Ni", "1c", 0.5, 0.5, 0], ["Ni", "1d", 0.5, 0.5, 0.5], ["Ni", "2h", 0.5, 0.5, 0.2542], ["Ni", "4i", 0, 0.5, 0.1303], ["Ni", "4i", 0, 0.5, 0.3763], ["Si", "1b", 0, 0, 0.5], ["Si", "2g", 0, 0, 0.251]], "relaxed_in": "r²SCAN", "starting_structure": "a calculated one from the Alexandria database"}, "values": {"anisotropy_constant_MJ_per_m3": 0.078, "anisotropy_energy_meV_per_magnetic_atom": 0.042, "easy_axis": "c", "direction_is_clear_of_the_k_point_error": false, "spin_magnetisation_T": 0.49, "orbital_moments_μB": {"spins along c": {"Mn": 0.012, "Ni1": 0.031, "Ni2": 0.001, "Ni3": 0.009, "Ni4": 0.026, "Ni5": 0.011}, "spins along a": {"Mn": 0.014, "Ni1": 0.034, "Ni2": 0.008, "Ni3": 0.018, "Ni4": 0.023, "Ni5": 0.006}}}, "ground_state": {"method": "r²SCAN", "program": "dft", "energy_above_hull_meV_per_atom": 14, "magnetic_order": "ferromagnetic"}, "notes_on_the_results": {"notes": ["Spin–orbit coupling is added to the collinear state by second variation. In r²SCAN the spin moments within atomic spheres are Mn 3.58, Ni1 0.70, Ni2 0.14, Ni3 0.31, Ni4 0.50, Ni5 0.14 μB. The magnetic atoms are taken to be those of Mn and Ni1.", "The easy axis comes out as c. Spins at right angles to it, along a, cost 0.042 meV per magnetic atom more, so K = 0.078 MJ/m³, to within about 0.040 from the k-points and how they are summed. K is too near its error, so which direction is easier isn't settled.", "In meV per magnetic atom, the energy along a less that along c is made of +0.067 from spin–orbit coupling in second variation with smearing, +0.042 from removing the smearing and −0.068 from the dipolar fields between the atoms (without a sample's shape). Half the change in each element's spin–orbit energy is Mn +0.020, Ni +0.047, Si +0.000. That splits what two elements cause together equally between them, and would add up to the first part if second order were exact. The shares leave out what removing the smearing adds, so they are at best a rough guide to which element causes the anisotropy.", "Orbital moments are means over a site's atoms, projected on orthogonalised (Löwdin) atomic orbitals, in second variation, and positive where parallel to the atom's spin.", "The anisotropy field 2|K|/M would be 0.40 T and the hardness 0.64, but no field, magnetic hardness or energy product is given as a value, since K's sign isn't settled.", "The dipolar part is summed over the spin density of the run without spin–orbit coupling. It leaves out each atom's field on itself, taking an atom to be all the points that lie nearest to it. With touching spheres as the atoms, it would be −0.067 meV per magnetic atom, in place of −0.068.", "In its projected form, r²SCAN sees the spin density only along the direction that is being tested, so a tilt of the spins away from that direction has no exchange field.", "The finest k-mesh has 2,904 points. The directions' energies are summed on it by tetrahedra, which have no smearing but converge more slowly with the k-mesh. The density, the spin and orbital moments and the elements' shares have a Gaussian smearing of 0.1 eV. The PAW data and the cutoff, of 528 eV, are the defaults of the DFT code."]}, "run_times": {"this_property": ["r²SCAN single point (16 atoms, 363 k-points, spin-polarised): 21 s on 8 vCPUs (Intel Xeon).", "NumPy and SciPy, dipolar sum over the spin density: 5 s on 8 vCPUs (Intel Xeon).", "r²SCAN single point with force-theorem magnetic anisotropy, continued from the converged state (16 atoms, 363 k-points, 2,904-point k-mesh for the non-self-consistent bands, spin-polarised): 4.3 min on 8 vCPUs (Intel Xeon).", "Together these used 38 vCPU-minutes."]}}